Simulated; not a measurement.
{"material": "Sc₃FeC₄ on GaN(10-10)", "family": "contacts to nitride semiconductors", "design": {"semiconductor": "GaN", "face": "(10-10)", "contact": "Sc3FeC4"}, "name": "Sc₃FeC₄ on GaN(10-10)", "semiconductor": "GaN", "semiconductor_face": "(10-10)", "contact": "Sc3FeC4", "contact_structure": "relaxed from COD 4109720", "contact_space_group": "Immm", "spin": "parallel moments", "terminating_element": null, "segregated_element": null, "method": "Periodic cells of alternating semiconductor and contact, each with two interfaces and its own orientation of the contact, which takes the strain. The learned potential PET-MAD chose each cell's endings and arrangement. Our DFT code then relaxed all but the semiconductor's middle in r²SCAN (PAW, 480 eV). A barrier joins r²SCAN's Fermi level to the bulk's HSE06 band edges through the electrostatic potential in that middle, with spin–orbit coupling in the valence edge. It and the interface energy are means of the cell's two interfaces. The interface energy is against the bulk semiconductor and the strained contact, whose strain energy is the learned potential's, at the chemical potentials given, which are in the middle of any range that is left free, and against the pure element for any added atoms. That with no reservoir has each cell at the potentials that favour it least, of those that the two crystals allow. A relaxation has settled once its forces are under 0.12 eV/Å and the next step promises under 0.03 eV, or once they are under 0.35 eV/Å and two steps have gained under 0.03 eV.", "check_against_measurements": {"summary": "This method failed its comparison with measurements on such contacts. Against published electron barriers of 13 contacts on GaN and AlN, it was 1.16 eV off (root mean square), though studies of n-type and p-type layers differ by more than that among themselves. Within one study, the difference between two contacts was 1.00 eV off, which is worse than the 0.42 eV of predicting none. AlGaN₂, BN, most compounds and interface energies are unchecked. That comparison came before the search was made to favour stoichiometric faces, and a rerun of most of its cases was still worse than predicting none. The calculated gaps of GaN and AlN are 3.15 and 5.61 eV, against a measured 3.43 (Liu et al., MRS Proceedings) and 6.02 (Physical Review B 82, 075208, 2010). So these values are this method's, and aren't known to be a real contact's.", "properties": {}}, "notes": ["with one cell, the barrier is that of the arrangement found, and another search could give a different one", "every interface is clean and at 0 K; the search lets the outer 3 to 4 Å of each crystal mix, which for a reactive metal can take up most or all of the contact, as that may be only 11 Å thick", "the search is short and can miss the lowest arrangement, and the barriers have no image lowering or band bending", "the k-mesh is shifted to leave out the zone's centre, so states at a band's very edge aren't sampled; a negative barrier means that the Fermi level lies in the band, and its size is rough", "VASP supplied the band edges' small steps from the k-mesh to the true extrema, and the spin–orbit shift", "in choosing the cells, any more or less N than a stoichiometric face has was priced at whichever end of the semiconductor's range of chemical potentials favours it least", "the learned potential has no spin; in r²SCAN the moments were set parallel and no other order was tried, though the real crystal may be antiferromagnetic or nonmagnetic"], "electron_barrier_eV": 1.14, "hole_barrier_eV": 2.01, "hse06_band_gap_eV": 3.15, "interface_energy_J_per_m2": 0.72, "interface_energy_with_no_reservoir_J_per_m2": 1.69, "values_are": "means over the cells", "cells_without_a_result": 0, "barrier_standard_error_eV": 0.27, "barrier_standard_error_is": "from the 0.27 eV by which such a contact's cells usually scatter", "chemical_potentials_against_the_elements_eV": {"Ga": -0.65, "N": -0.65, "Sc": -0.51, "Fe": -1.52, "C": -0.38}, "cells": [{"contact_face": "(011)", "contact_strains_percent": [0.9, 0.6], "area_angstrom2": 66.2, "formula": "C44Fe9Ga61N64Sc36", "electron_barrier_eV": 1.14, "hole_barrier_eV": 2.01, "interface_energy_J_per_m2": 0.72, "rough_electron_barriers_at_the_semiconductors_upper_and_lower_faces_from_the_field_in_its_middle_eV": [1.3, 0.99], "k_mesh": [4, 4, 1], "largest_force_eV_per_angstrom": 0.161, "relaxation_settled": true, "thickest_mixed_layer_angstrom": 1.0, "contact_atoms": 89, "contact_atoms_over_3.6_angstrom_from_the_semiconductors": 61, "structure_from_the_learned_potential": {"lattice_angstrom": [[6.377, 5.194, 0.0], [-6.377, 5.194, 0.0], [0.105, 3.722, 37.837]], "species": ["Fe", "Fe", "Fe", "C", "Sc", "Sc", "C", "Sc", "C", "C", "C", "C", "C", "Sc", "C", "Sc", "C", "Sc", "C", "Sc", "Sc", "N", "N", "Ga", "Ga", "N", "Ga", "N", "Sc", "N", "Ga", "N", "N", "N", "Ga", "Ga", "Ga", "N", "N", "Ga", "Ga", "Ga", "N", "N", "N", "N", "N", "N", "Ga", "Ga", "Ga", "Ga", "Ga", "N", "Ga", "N", "Ga", "N", "Ga", "N", "Ga", "N", "Ga", "N", "Ga", "N", "Ga", "N", "Ga", "N", "Ga", "N", "Ga", "N", "Ga", "N", "Ga", "N", "Ga", "N", "Ga", "N", "Ga", "N", "Ga", "N", "Ga", "N", "Ga", "N", "Ga", "N", "Ga", "N", "Ga", "N", "Ga", "N", "Ga", "N", "Ga", "N", "Ga", "N", "Ga", "N", "Ga", "N", "Ga", "N", "Ga", "N", "Ga", "N", "Ga", "N", "Ga", "Ga", "Ga", "Ga", "N", "N", "N", "N", "N", "Ga", "Ga", "N", "Ga", "N", "Ga", "N", "Ga", "N", "Ga", "N", "N", "Ga", "Ga", "N", "Ga", "N", "N", "Ga", "N", "Ga", "Sc", "N", "Sc", "Sc", "C", "Sc", "Sc", "C", "Sc", "C", "C", "C", "C", "C", "C", "Sc", "C", "C", "Sc", "Sc", "Fe", "Fe", "Fe", "Sc", "Sc", "Sc", "C", "C", "C", "C", "C", "C", "Sc", "Sc", "Sc", "C", "C", "C", "C", "C", "C", "Sc", "Sc", "Sc", "Fe", "Fe", "Fe", "Sc", "Sc", "Sc", "C", "C", "C", "C", "C", "C", "Sc", "Sc", "Sc", "C", "C", "C", "C", "C", "C", "Sc", "Sc", "Sc"], "cartesian_positions_angstrom": [[0.401, 7.857, -14.793], [0.116, 4.656, -14.696], [0.114, 1.0, -14.68], [-1.182, 7.919, -14.05], [-4.074, 4.497, -13.891], [1.918, 2.902, -13.826], [-1.62, 4.546, -13.81], [2.319, 6.109, -13.777], [4.829, 6.182, -13.592], [-2.371, 7.969, -13.558], [0.85, 0.927, -13.026], [1.224, 7.89, -12.979], [0.909, 4.638, -12.795], [-0.534, 6.278, -12.572], [-2.151, 4.418, -12.543], [-0.475, 9.352, -12.402], [4.33, 6.213, -12.326], [-0.348, 2.911, -11.931], [-5.091, 5.769, -11.873], [2.934, 8.045, -11.552], [1.552, 5.106, -10.571], [-1.348, 8.603, -10.502], [1.363, 3.138, -10.279], [4.796, 5.327, -10.143], [-1.65, 5.034, -10.136], [-1.636, 3.1, -10.05], [-4.791, 5.208, -10.002], [1.723, 8.459, -9.932], [-3.141, 7.877, -9.477], [-0.062, 5.862, -9.373], [0.03, 7.832, -9.304], [3.176, 5.772, -9.259], [-3.151, 5.8, -9.231], [-0.019, 0.634, -9.126], [-0.005, 2.566, -9.082], [3.213, 7.712, -8.943], [-0.001, 5.224, -7.428], [-0.019, 8.397, -7.404], [3.195, 3.221, -7.412], [3.182, 5.157, -7.365], [-3.177, 5.207, -7.344], [-0.018, 10.348, -7.309], [-0.001, 3.265, -7.313], [-3.169, 3.246, -7.22], [1.586, 5.833, -6.481], [-1.578, 5.834, -6.458], [-4.785, 5.831, -6.447], [4.767, 5.826, -6.431], [-1.608, 7.787, -6.457], [1.621, 2.604, -6.442], [1.56, 7.786, -6.415], [-1.566, 2.59, -6.364], [1.591, 5.194, -4.605], [1.597, 3.238, -4.609], [-1.588, 5.204, -4.597], [-1.588, 3.25, -4.568], [4.778, 5.182, -4.583], [-1.594, 8.423, -4.616], [-4.781, 5.196, -4.589], [1.584, 8.434, -4.597], [0.0, 2.599, -3.682], [0.0, 0.642, -3.682], [-3.188, 2.599, -3.682], [3.188, 5.836, -3.682], [3.188, 2.599, -3.682], [-3.188, 5.836, -3.682], [0.0, 7.792, -3.682], [0.0, 5.836, -3.682], [3.188, 5.196, -1.841], [3.188, 3.239, -1.841], [0.0, 5.196, -1.841], [0.0, 3.239, -1.841], [0.0, 0.002, -1.841], [0.0, 8.433, -1.841], [-3.188, 5.196, -1.841], [-3.188, 3.239, -1.841], [1.594, 2.599, -0.92], [-4.783, 5.836, -0.92], [-1.594, 2.599, -0.92], [4.783, 5.836, -0.92], [-1.594, 7.792, -0.92], [-1.594, 5.836, -0.92], [1.594, 7.792, -0.92], [1.594, 5.836, -0.92], [4.783, 5.196, 0.92], [-1.594, 8.433, 0.92], [1.594, 5.196, 0.92], [1.594, 3.239, 0.92], [-4.783, 5.196, 0.92], [1.594, 8.433, 0.92], [-1.594, 5.196, 0.92], [-1.594, 3.239, 0.92], [3.188, 2.599, 1.841], [-3.188, 5.836, 1.841], [0.0, 2.599, 1.841], [0.0, 0.642, 1.841], [0.0, 7.792, 1.841], [0.0, 5.836, 1.841], [-3.188, 2.599, 1.841], [3.188, 5.836, 1.841], [0.0, 0.002, 3.682], [0.0, 8.433, 3.682], [3.188, 5.196, 3.682], [3.188, 3.239, 3.682], [-3.188, 5.196, 3.682], [-3.188, 3.239, 3.682], [0.0, 5.196, 3.682], [0.0, 3.239, 3.682], [-1.587, 7.794, 4.584], [-1.597, 5.839, 4.597], [1.598, 2.596, 4.582], [-4.786, 5.834, 4.618], [1.589, 7.792, 4.59], [1.597, 5.834, 4.617], [-1.595, 2.597, 4.58], [4.78, 5.838, 4.609], [-1.608, 5.198, 6.418], [4.769, 5.199, 6.438], [1.608, 5.195, 6.452], [-4.788, 5.194, 6.454], [-1.565, 8.444, 6.426], [1.584, 8.435, 6.43], [1.604, 3.234, 6.431], [-1.597, 3.238, 6.43], [-0.019, 5.868, 7.328], [-3.145, 7.806, 7.306], [-0.001, 2.578, 7.302], [-3.181, 5.851, 7.375], [3.174, 7.774, 7.323], [-0.027, 0.623, 7.399], [0.008, 7.824, 7.384], [3.198, 5.82, 7.414], [-0.02, 5.24, 9.109], [-3.278, 3.235, 9.109], [-3.22, 5.158, 9.189], [0.113, 3.29, 9.14], [3.32, 3.269, 9.16], [6.276, 5.18, 9.242], [3.238, 5.252, 9.311], [-0.015, 8.405, 9.294], [1.722, 2.575, 9.812], [-4.814, 5.876, 10.058], [1.546, 5.839, 10.128], [1.62, 7.786, 10.15], [-1.606, 5.448, 10.311], [-1.572, 7.737, 10.354], [-1.585, 2.904, 10.252], [4.794, 5.947, 10.385], [0.68, 4.919, 11.805], [0.597, 1.025, 11.876], [2.363, 8.287, 12.003], [3.924, 6.27, 12.554], [-2.444, 5.064, 12.398], [-0.818, 2.992, 12.608], [-2.597, 8.251, 12.867], [-0.591, 6.12, 13.261], [5.779, 5.002, 13.382], [2.333, 4.774, 13.21], [-4.027, 6.507, 13.207], [2.663, 8.213, 13.27], [-1.245, 2.989, 13.935], [1.166, 3.024, 14.207], [-1.469, 6.513, 14.167], [4.802, 4.75, 14.223], [1.357, 6.475, 14.302], [-4.916, 4.777, 14.306], [3.233, 4.69, 15.109], [-3.093, 6.615, 15.069], [-3.0, 2.979, 14.932], [-1.009, 4.756, 15.68], [-0.971, 1.288, 15.698], [-0.985, 8.237, 15.801], [1.359, 4.76, 15.9], [1.399, 1.309, 15.884], [1.37, 8.225, 15.887], [4.162, 4.743, 16.912], [-2.195, 6.517, 16.884], [-2.166, 3.008, 16.826], [-3.808, 4.751, 17.08], [2.55, 6.494, 17.089], [2.506, 3.033, 17.11], [0.884, 1.279, 17.22], [0.902, 8.219, 17.241], [0.855, 4.764, 17.239], [-2.684, 6.485, 18.234], [-2.661, 3.022, 18.191], [3.671, 4.768, 18.265], [-0.338, 6.479, 18.309], [-0.339, 3.028, 18.284], [-0.338, 9.96, 18.305], [1.775, 4.774, 19.111], [-4.568, 6.482, 19.066], [1.797, 8.207, 19.077], [-2.45, 4.742, 19.857], [3.932, 6.502, 19.853], [-2.453, 8.22, 19.852], [-0.111, 4.752, 19.964], [-0.07, 1.295, 19.882], [-0.101, 8.221, 19.938], [2.654, 4.767, 20.952], [-3.616, 6.487, 20.908], [2.699, 8.205, 20.955], [-5.288, 4.756, 21.074], [1.04, 6.5, 21.108], [1.056, 3.004, 21.096], [-0.56, 1.274, 21.234], [-0.595, 8.252, 21.282], [-0.622, 4.729, 21.302], [-4.072, 6.467, 22.25], [2.182, 8.229, 22.301], [2.151, 4.749, 22.296], [-1.753, 6.508, 22.456], [-1.822, 2.98, 22.43], [4.505, 4.79, 22.387]]}, "structure_relaxed_in_r2scan": {"lattice_angstrom": [[6.377, 5.194, 0.0], [-6.377, 5.194, 0.0], [0.02, 3.622, 37.952]], "species": ["Fe", "Fe", "Fe", "C", "Sc", "Sc", "C", "Sc", "C", "C", "C", "C", "C", "Sc", "C", "Sc", "C", "Sc", "C", "Sc", "Sc", "N", "N", "Ga", "Ga", "N", "Ga", "N", "Sc", "N", "Ga", "N", "N", "N", "Ga", "Ga", "Ga", "N", "N", "Ga", "Ga", "Ga", "N", "N", "N", "N", "N", "N", "Ga", "Ga", "Ga", "Ga", "Ga", "N", "Ga", "N", "Ga", "N", "Ga", "N", "Ga", "N", "Ga", "N", "Ga", "N", "Ga", "N", "Ga", "N", "Ga", "N", "Ga", "N", "Ga", "N", "Ga", "N", "Ga", "N", "Ga", "N", "Ga", "N", "Ga", "N", "Ga", "N", "Ga", "N", "Ga", "N", "Ga", "N", "Ga", "N", "Ga", "N", "Ga", "N", "Ga", "N", "Ga", "N", "Ga", "N", "Ga", "N", "Ga", "N", "Ga", "N", "Ga", "N", "Ga", "N", "Ga", "Ga", "Ga", "Ga", "N", "N", "N", "N", "N", "Ga", "Ga", "N", "Ga", "N", "Ga", "N", "Ga", "N", "Ga", "N", "N", "Ga", "Ga", "N", "Ga", "N", "N", "Ga", "N", "Ga", "Sc", "N", "Sc", "Sc", "C", "Sc", "Sc", "C", "Sc", "C", "C", "C", "C", "C", "C", "Sc", "C", "C", "Sc", "Sc", "Fe", "Fe", "Fe", "Sc", "Sc", "Sc", "C", "C", "C", "C", "C", "C", "Sc", "Sc", "Sc", "C", "C", "C", "C", "C", "C", "Sc", "Sc", "Sc", "Fe", "Fe", "Fe", "Sc", "Sc", "Sc", "C", "C", "C", "C", "C", "C", "Sc", "Sc", "Sc", "C", "C", "C", "C", "C", "C", "Sc", "Sc", "Sc"], "cartesian_positions_angstrom": [[0.313, 7.95, -14.785], [0.093, 4.606, -14.646], [0.15, 1.054, -14.643], [-1.24, 7.976, -13.999], [-4.11, 4.521, -13.888], [1.957, 2.904, -13.808], [-1.714, 4.599, -13.766], [2.281, 6.19, -13.81], [4.703, 6.22, -13.63], [-2.365, 7.96, -13.376], [0.842, 0.968, -12.966], [1.172, 7.933, -12.944], [0.875, 4.647, -12.818], [-0.555, 6.326, -12.556], [-2.217, 4.454, -12.477], [-0.509, 9.421, -12.387], [4.226, 6.184, -12.332], [-0.475, 2.954, -12.018], [-5.066, 5.785, -11.84], [2.849, 8.047, -11.54], [1.554, 5.109, -10.576], [-1.337, 8.622, -10.483], [1.404, 3.178, -10.233], [4.79, 5.376, -10.173], [-1.673, 5.033, -10.18], [-1.631, 3.095, -10.049], [-4.793, 5.213, -9.973], [1.721, 8.471, -9.877], [-3.116, 7.891, -9.478], [-0.066, 5.865, -9.378], [0.022, 7.839, -9.295], [3.165, 5.784, -9.248], [-3.147, 5.813, -9.21], [-0.021, 0.652, -9.116], [0.005, 2.583, -9.1], [3.23, 7.724, -8.937], [-0.006, 5.229, -7.448], [-0.021, 8.408, -7.383], [3.198, 3.226, -7.394], [3.18, 5.161, -7.375], [-3.173, 5.212, -7.348], [-0.024, 10.359, -7.317], [-0.001, 3.275, -7.312], [-3.165, 3.254, -7.206], [1.582, 5.839, -6.483], [-1.577, 5.839, -6.454], [-4.784, 5.838, -6.444], [4.765, 5.835, -6.426], [-1.607, 7.79, -6.452], [1.617, 2.61, -6.45], [1.562, 7.792, -6.42], [-1.561, 2.597, -6.366], [1.589, 5.196, -4.618], [1.598, 3.24, -4.604], [-1.588, 5.204, -4.605], [-1.587, 3.251, -4.56], [4.777, 5.185, -4.59], [-1.594, 8.427, -4.604], [-4.781, 5.199, -4.598], [1.585, 8.435, -4.59], [0.0, 2.599, -3.682], [0.0, 0.642, -3.682], [-3.188, 2.599, -3.682], [3.188, 5.836, -3.682], [3.188, 2.599, -3.682], [-3.188, 5.836, -3.682], [0.0, 7.792, -3.682], [0.0, 5.836, -3.682], [3.188, 5.196, -1.841], [3.188, 3.239, -1.841], [0.0, 5.196, -1.841], [0.0, 3.239, -1.841], [0.0, 0.002, -1.841], [0.0, 8.433, -1.841], [-3.188, 5.196, -1.841], [-3.188, 3.239, -1.841], [1.594, 2.599, -0.92], [-4.783, 5.836, -0.92], [-1.594, 2.599, -0.92], [4.783, 5.836, -0.92], [-1.594, 7.792, -0.92], [-1.594, 5.836, -0.92], [1.594, 7.792, -0.92], [1.594, 5.836, -0.92], [4.783, 5.196, 0.92], [-1.594, 8.433, 0.92], [1.594, 5.196, 0.92], [1.594, 3.239, 0.92], [-4.783, 5.196, 0.92], [1.594, 8.433, 0.92], [-1.594, 5.196, 0.92], [-1.594, 3.239, 0.92], [3.188, 2.599, 1.841], [-3.188, 5.836, 1.841], [0.0, 2.599, 1.841], [0.0, 0.642, 1.841], [0.0, 7.792, 1.841], [0.0, 5.836, 1.841], [-3.188, 2.599, 1.841], [3.188, 5.836, 1.841], [0.0, 0.002, 3.682], [0.0, 8.433, 3.682], [3.188, 5.196, 3.682], [3.188, 3.239, 3.682], [-3.188, 5.196, 3.682], [-3.188, 3.239, 3.682], [0.0, 5.196, 3.682], [0.0, 3.239, 3.682], [-1.589, 7.794, 4.596], [-1.597, 5.839, 4.593], [1.6, 2.596, 4.587], [-4.782, 5.834, 4.613], [1.588, 7.794, 4.599], [1.594, 5.837, 4.61], [-1.596, 2.599, 4.591], [4.781, 5.838, 4.596], [-1.607, 5.199, 6.432], [4.77, 5.194, 6.439], [1.599, 5.194, 6.46], [-4.778, 5.195, 6.468], [-1.574, 8.442, 6.419], [1.576, 8.439, 6.425], [1.618, 3.239, 6.406], [-1.596, 3.243, 6.421], [-0.026, 5.875, 7.347], [-3.157, 7.808, 7.343], [0.023, 2.58, 7.293], [-3.169, 5.844, 7.397], [3.17, 7.784, 7.318], [-0.023, 0.629, 7.37], [-0.007, 7.831, 7.392], [3.195, 5.838, 7.385], [-0.03, 5.197, 9.132], [-3.299, 3.214, 9.113], [-3.229, 5.156, 9.241], [0.132, 3.262, 9.059], [3.312, 3.309, 9.12], [6.328, 5.242, 9.238], [3.221, 5.268, 9.281], [-0.008, 8.454, 9.263], [1.758, 2.714, 10.07], [-4.792, 5.88, 10.069], [1.538, 5.82, 10.13], [1.585, 7.766, 10.144], [-1.591, 5.188, 10.432], [-1.576, 8.047, 10.373], [-1.543, 2.916, 10.163], [4.784, 5.949, 10.386], [0.738, 4.774, 11.8], [0.688, 1.111, 11.868], [2.179, 8.21, 12.063], [3.928, 6.205, 12.501], [-2.431, 4.92, 12.44], [-0.795, 2.941, 12.777], [-2.7, 8.146, 12.847], [-0.592, 6.064, 13.272], [5.765, 4.971, 13.32], [2.351, 4.721, 13.253], [-4.012, 6.402, 13.276], [2.593, 8.147, 13.285], [-1.282, 2.948, 14.069], [1.132, 2.96, 14.29], [-1.489, 6.397, 14.166], [4.823, 4.701, 14.183], [1.346, 6.384, 14.323], [-4.997, 4.713, 14.321], [3.267, 4.669, 15.119], [-3.085, 6.438, 15.11], [-3.112, 2.944, 14.987], [-1.034, 4.653, 15.772], [-1.032, 1.25, 15.769], [-1.053, 8.153, 15.87], [1.32, 4.705, 15.953], [1.327, 1.209, 15.944], [1.291, 8.153, 15.927], [4.141, 4.684, 16.972], [-2.228, 6.436, 16.962], [-2.221, 2.954, 16.906], [-3.86, 4.662, 17.129], [2.507, 6.444, 17.133], [2.489, 2.964, 17.142], [0.852, 1.221, 17.3], [0.832, 8.156, 17.304], [0.835, 4.696, 17.311], [-2.745, 6.409, 18.324], [-2.739, 2.95, 18.298], [3.622, 4.702, 18.334], [-0.402, 6.436, 18.407], [-0.418, 2.959, 18.371], [-0.404, 9.871, 18.398], [1.709, 4.69, 19.183], [-4.654, 6.422, 19.159], [1.731, 8.154, 19.181], [-2.525, 4.677, 19.967], [3.842, 6.441, 19.944], [-2.516, 8.146, 19.973], [-0.199, 4.681, 20.059], [-0.172, 1.23, 20.003], [-0.186, 8.159, 20.036], [2.578, 4.71, 21.062], [-3.729, 6.416, 21.027], [2.597, 8.143, 21.064], [-5.414, 4.686, 21.21], [0.922, 6.428, 21.237], [0.96, 2.96, 21.22], [-0.673, 1.232, 21.354], [-0.706, 8.179, 21.415], [-0.711, 4.67, 21.431], [-4.206, 6.416, 22.377], [2.124, 8.123, 22.421], [2.088, 4.725, 22.425], [-1.904, 6.388, 22.586], [-1.904, 2.956, 22.557], [4.413, 4.722, 22.518]]}}], "notes_on_the_results": {"notes": ["in cell 1 one or more of the contact's atoms have at least four N neighbours, as in their nitride, which the mixed layer's thickness can miss; the barrier is that of this reacted interface", "the search could add or remove atoms at the chemical potentials given, as if from a reservoir, and the interface energy includes what that gained; had the two crystals been their only source, with pure elements left over, the same cells would give 1.69 J/m², or less if those elements reacted in turn"]}, "run_times": ["structure search with the learned potential PET-MAD, 2 runs (214 to 217 atoms): 1,361 to 1,412 s each on 16 vCPUs (AMD EPYC).", "r²SCAN relaxation in our DFT code (214 atoms): 1,914 s on 16 vCPUs (Intel Xeon).", "r²SCAN single point in our DFT code (214 atoms): 2,968 s on 60 vCPUs (Intel Xeon)."]}